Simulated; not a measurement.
{"formula": "Lu(IO3)3", "space_group": "P2_1/c", "property": "relaxed structure and formation energy", "method": {"name": "r²SCAN", "program": "our DFT code", "known_error": "On layered and molecular crystals in our tests, it missed measured formation enthalpies by 0.09 eV per atom on average, and without dispersion forces made volumes 4% too large. Its competing phases and elements may have used any of our builds. Put on one zero, their energies agreed within 0.13 meV per atom in nine of ten, but about one magnetic run in fifty ended in another state."}, "notes": ["The values with spin–orbit coupling rest on a further run, with no atom moved. All the others leave it out. In our tests on six compounds, our DFT code and VASP differed by 0.01 eV per atom on average in the coupling's effect on the formation energy.", "The hull is built from a list of measured and predicted phases of these elements, in the same method. Most of those were relaxed by a learned potential and then loosely by DFT, which in a few left the potential's cell as it was.", "A label such as I1 counts that element's sites, in the structure's order.", "The gap in r²SCAN is typically 20 to 30% too narrow, by our tests.", "With spin–orbit coupling a gap in r²SCAN is usually too narrow, so it needn't be nearer the real one than the gap without."], "caution": "Some of these results are doubtful; see the notes after them.", "structure": {"cell": {"a": 8.665, "b": 6.14, "c": 16.373, "beta": 114.81}, "sites": [["Lu", "4e", 0.1501, 0.2296, 0.1099], ["I", "4e", 0.0742, 0.206, 0.3581], ["I", "4e", 0.3497, 0.6536, 0.5185], ["I", "4e", 0.4155, 0.5885, 0.801], ["O", "4e", 0.0665, 0.0282, 0.6855], ["O", "4e", 0.0916, 0.585, 0.6698], ["O", "4e", 0.1204, 0.6689, 0.4773], ["O", "4e", 0.1236, 0.1566, 0.4744], ["O", "4e", 0.3459, 0.1838, 0.2577], ["O", "4e", 0.3422, 0.5755, 0.8896], ["O", "4e", 0.346, 0.0502, 0.9359], ["O", "4e", 0.3622, 0.0124, 0.6365], ["O", "4e", 0.3715, 0.0262, 0.1117]], "relaxed_in": "r²SCAN", "before_relaxation": {"source": "a calculated one from the Materials Project", "space_group": "P2_1/c", "cell": {"a": 8.711, "b": 6.195, "c": 16.609, "beta": 114.86}, "sites": [["Lu", "4e", 0.1507, 0.2185, 0.1096], ["I", "4e", 0.0744, 0.196, 0.3619], ["I", "4e", 0.3499, 0.6482, 0.5182], ["I", "4e", 0.4164, 0.5931, 0.8015], ["O", "4e", 0.0614, 0.0434, 0.6816], ["O", "4e", 0.0955, 0.5973, 0.669], ["O", "4e", 0.1185, 0.6497, 0.4781], ["O", "4e", 0.1231, 0.1485, 0.4779], ["O", "4e", 0.3434, 0.1781, 0.2564], ["O", "4e", 0.3431, 0.5799, 0.8901], ["O", "4e", 0.3494, 0.0612, 0.9377], ["O", "4e", 0.3604, 0.0149, 0.6368], ["O", "4e", 0.3771, 0.0265, 0.1134]]}}, "values": {"formation_energy_eV_per_atom": -1.035, "energy_above_hull_meV_per_atom": 0, "cohesive_energy_eV_per_atom": 3.63, "band_gap_eV": 4.17, "gap_is_direct": true, "least_direct_gap_eV": 4.17, "density_g_per_cm3": 5.88, "volume_Å3_per_atom": 15.21, "magnetic_order": "none", "formation_energy_with_spin_orbit_eV_per_atom": -1.019, "band_gap_with_spin_orbit_eV": 4.04, "least_direct_gap_with_spin_orbit_eV": 4.04, "dimensions_of_bonding": 2, "is_polar": false, "nearest_neighbours_Å": {"I–O": 1.8, "Lu–O": 2.21}, "neighbours": {"Lu": "7 O at 2.21 to 2.32 Å", "I1, I2 and I3": "3 O at 1.80 to 1.84 Å [IO₃ trigonal pyramid]", "O1, O2, O3, O4, O5, O8 and O9": "1 I at 1.80 to 1.84 Å and 1 Lu at 2.21 to 2.32 Å", "O6 and O7": "1 I at 1.81 to 1.83 Å"}, "lowest_mixture_of_other_formulas": [{"formula": "I2O5", "space_group": "P2_1/c", "share_of_atoms": 0.538, "formation_energy_eV_per_atom": -0.221, "structure_is_from": "the Materials Project"}, {"formula": "LuO(IO3)", "space_group": "Pca2_1", "share_of_atoms": 0.462, "formation_energy_eV_per_atom": -1.839, "structure_is_by_analogy": true}], "energy_above_that_mixture_meV_per_atom": -68}, "measured": ["Measured on Lu(IO3)3 (phase not stated): density 6.12 g/cm³ (calculated X-ray density).", "Measured on Lu(IO3)3 (phase not stated): formation enthalpy -1339 kJ/mol, or -1.068 eV/atom (298.15 K).", "Measured on Lu(IO3)3 (phase not stated): formation enthalpy -1339 kJ/mol (298.15 K)."], "notes_on_the_results": {"notes": ["DFT reaches this structure both by itself and after a learned potential has taken the relaxation's first steps. No distortion of lower symmetry was looked for, except any that an order of spins or orbitals brings, so the crystal may be unstable against one.", "Through its 7 O, Lu shares corners with 7 I. Through its 3 O, I1 shares corners with 3 Lu. Through their 3 O, I2 and I3 each share corners with 2 Lu.", "The strongest bonds, judged by their lengths, form layers, and the shortest contact between those is I–O at 2.50 Å.", "The formation energy is relative to hcp Lu (ferromagnetic in r²SCAN, unlike the real metal; the moments lower that metal by about 25 meV per Lu atom), solid I₂ and O₂ molecules.", "Another structure of this formula, one built by analogy with a form of ScI₃O₉, in space group R-3, lies 9 meV per atom above the crystal.", "The relaxed crystal is itself among the listed phases, one from the Materials Project, and the Materials Project or the COD lists a sample in its space group.", "No moments survive from a start with parallel spins.", "The band gap is direct, at Γ. The conduction bands are as low at the zone-boundary point k = (0.5, 0, 0), to within 0.01 eV. Here k is in the reciprocal axes of the conventional cell.", "Its band edges weren't searched for again with spin–orbit coupling, so its gap with that may be too wide."]}, "run_times": {"relaxation_and_ground_state": ["The learned potential PET-MAD, first guess at the structure, which DFT may not use (52 atoms): 21 s on 4 vCPUs (AMD EPYC).", "Our DFT code, r²SCAN single point, 2 runs (52 atoms, spin-polarised): 21 s (12 k-points) and 22 s (18 k-points) on 16 vCPUs (AMD EPYC).", "Our DFT code, r²SCAN single point (52 atoms, 8 k-points): 24 s on 4 vCPUs (AMD EPYC).", "Our DFT code, r²SCAN relaxation, 4 runs (52 atoms): from 18 s (18 k-points, 2 steps) to 44 s (18 k-points, 11 steps) on 16 vCPUs (AMD EPYC), summing to 2.0 min.", "Our DFT code, r²SCAN single point with band energies, 2 runs (52 atoms, 18 k-points): 24 s (bands at 42 k-points) and 51 s (bands at 65 k-points) on 16 vCPUs (AMD EPYC).", "Our DFT code, r²SCAN+SOC single point with band energies (52 atoms, 8 k-points, bands at 10 k-points): 51 s on 16 vCPUs (AMD EPYC).", "Together these used 80 vCPU-minutes."]}}